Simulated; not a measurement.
{"formula": "C20H30Cl2O2P2Pt", "space_group": "P-1", "property": "band gap under pressure", "method": {"name": "r²SCAN+rVV10, from cells of slightly less and more volume with the shape and atoms relaxed, at 0 K", "program": "dft", "known_error": "In our tests of r²SCAN on nine mostly stiff crystals without moments, the gap's dE/d ln V was on average 1.0 eV from the measured one and its dE/dP 7 meV per GPa, though a soft crystal's error per GPa can be many times that."}, "notes": ["Its molecules, chains or layers are only weakly bound to one another, so the modulus, and any slope per GPa, is rough.", "The slopes leave out spin–orbit coupling, which can change them.", "The remaining notes are on the crystal's structure and ground state.", "In a crystal of molecules, the gap in r²SCAN+rVV10 was typically 35 to 45% narrower than by G₀W₀ in our tests.", "With spin–orbit coupling a gap in r²SCAN+rVV10 is usually too narrow, so it needn't be nearer the real one than the gap without."], "caution": "Some of these results are doubtful; see the notes after them.", "structure": {"cell": {"a": 7.869, "b": 7.752, "c": 9.385, "alpha": 100.65, "beta": 102.79, "gamma": 97.73}, "sites": [["Pt", "1a", 0, 0, 0], ["H", "2i", 0.0228, 0.3709, 0.4888], ["H", "2i", 0.1026, 0.2978, 0.736], ["H", "2i", 0.1565, 0.7054, 0.8516], ["H", "2i", 0.1417, 0.4585, -0.0045], ["H", "2i", 0.1776, 0.6447, 0.2604], ["H", "2i", 0.2814, 0.0612, 0.7743], ["H", "2i", 0.3028, 0.9767, 0.3148], ["H", "2i", 0.2956, 0.3149, 0.9708], ["H", "2i", 0.282, 0.568, 0.4181], ["H", "2i", 0.3789, 0.9009, 0.5621], ["H", "2i", 0.3702, 0.5483, 0.0415], ["H", "2i", 0.4117, 0.6801, 0.3193], ["H", "2i", 0.4207, 0.5459, 0.7489], ["H", "2i", 0.4819, 0.2244, 0.1921], ["H", "2i", 0.4944, 0.3438, 0.376], ["C", "2i", 0.1049, 0.2714, 0.5056], ["C", "2i", 0.1488, 0.2285, 0.6448], ["C", "2i", 0.1621, 0.1828, 0.3862], ["C", "2i", 0.2488, 0.0964, 0.6661], ["C", "2i", 0.2613, 0.049, 0.4076], ["C", "2i", 0.2737, 0.4333, 0.0426], ["C", "2i", 0.3038, 0.0063, 0.5469], ["C", "2i", 0.2958, 0.41, 0.2035], ["C", "2i", 0.2897, 0.5858, 0.3067], ["C", "2i", 0.4729, 0.3524, 0.2588], ["P", "2i", 0.1061, 0.2398, 0.2054], ["O", "2i", 0.0446, 0.6406, 0.7806], ["Cl", "2i", 0.2791, 0.9235, 0.0265]], "relaxed_in": "r²SCAN+rVV10", "starting_structure": "a measured one from the Crystallography Open Database"}, "values": {"gap_slope_with_pressure_meV_per_GPa": -53.6, "gap_slope_with_log_volume_eV": 0.54, "least_direct_gap_slope_with_log_volume_eV": null, "hydrostatic_bulk_modulus_GPa": 10.0}, "ground_state": {"method": "r²SCAN+rVV10", "program": "dft", "energy_above_hull_meV_per_atom": 99, "band_gap_eV": 3.18, "band_gap_with_spin_orbit_eV": 3.03, "magnetic_order": "none"}, "notes_on_the_results": {"notes": ["With 2% less and more volume (steps of 0.02 in ln V), and the shape and atoms relaxed, the pressure changes by +0.22 and −0.18 GPa, which is a bulk modulus of 10.0 GPa. Each 1% of volume changes a by 0.53%, b by 0.26% and c by 0.31%, and the angles too.", "The r²SCAN+rVV10 gap changes by −11 meV when squeezed and by +10 meV when stretched, so dE/d ln V is 0.54 eV and dE/dP is −53.6 meV per GPa.", "The least direct gap changes by −33 meV when squeezed and by +22 meV when stretched. Those make no single slope. The squeezed side alone gives a dE/d ln V of 1.64 eV and the stretched side 1.11, and neither counts as a result.", "A slope of under 1 eV in the volume is within the method's error, so even its sign is unsure.", "The remaining notes are on the crystal's structure and ground state.", "Its volume ends 7% smaller than in the measured structure from which it began. The calculation leaves out thermal and zero-point expansion."]}, "run_times": {"this_property": ["r²SCAN+rVV10 relaxation in a fixed cell, 11 runs (57 atoms, 96 k-points): from 33 s (1 step) to 3.0 min (9 steps) on 16 vCPUs (Intel Xeon), summing to 23 min.", "r²SCAN+rVV10 single point with band energies, 3 runs (57 atoms, 18 k-points): from 16 s (bands at 54 k-points) to 37 s (bands at 81 k-points) on 16 vCPUs (Intel Xeon), summing to 80 s.", "Together these used 6.4 vCPU-hours."]}}